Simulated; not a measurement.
{"formula": "ScPSe2S2", "space_group": "P-1", "property": "infrared spectrum", "method": {"name": "r²SCAN+rVV10, from the harmonic vibrations at Γ and the Born charges, with the response to a field in r²SCAN", "program": "dft", "known_error": "In our tests of r²SCAN on 200 measured infrared and Raman lines of 41 crystals, half of the frequencies were within 1.6% and nine in ten within 7%, soft ones worst, but no intensity was compared with a measurement."}, "notes": ["By symmetry, the optical modes are 18Ag, seen in Raman spectra alone; and 15Au, seen in infrared spectra alone.", "Only a few kinds of bond are examined in naming a mode's motion, so it may also stretch others.", "The lines are at their harmonic, transverse frequencies. Stability away from Γ wasn't calculated. Intensities are areas, averaged over directions and for a mole of the formula as it's written. A relative one has the largest as 100, and is null where symmetry forbids the line. Only the main shares of the kinetic energy are given.", "The remaining notes are on the crystal's structure and ground state.", "The gap in r²SCAN+rVV10 is typically 20 to 30% too narrow, by our tests."], "caution": "Some of these results are doubtful; see the notes after them.", "structure": {"cell": {"a": 6.437, "b": 6.606, "c": 6.938, "alpha": 84.02, "beta": 88.75, "gamma": 78.58}, "sites": [["Sc", "2i", 0.2077, 0.1918, 0.0655], ["P", "2i", 0.3136, 0.7714, 0.8152], ["Se", "2i", 0.0689, 0.0559, 0.7385], ["Se", "2i", 0.4102, 0.2715, 0.3719], ["S", "2i", 0.1261, 0.5531, 0.8098], ["S", "2i", 0.4148, 0.7874, 0.0916]], "relaxed_in": "r²SCAN+rVV10", "starting_structure": "a calculated one from the Open Quantum Materials Database"}, "values": {"infrared_active_lines": 15, "strongest_line_cm-1": 507, "its_intensity_km_per_mol": 467, "total_intensity_km_per_mol": 2056, "highest_polar_longitudinal_frequency_cm-1": 555, "lines": [{"frequency_cm-1": 69, "symmetry": "Au", "relative_intensity": 1, "raman_active": false, "kinetic_energy": "Se 82%", "motion": "turns PSe₂S₂ groups"}, {"frequency_cm-1": 71, "symmetry": "Ag", "relative_intensity": null, "raman_active": true, "kinetic_energy": "Se 83%", "motion": "shifts PSe₂S₂ groups"}, {"frequency_cm-1": 87, "symmetry": "Ag", "relative_intensity": null, "raman_active": true, "kinetic_energy": "Se 64%, S 19%"}, {"frequency_cm-1": 92, "symmetry": "Ag", "relative_intensity": null, "raman_active": true, "kinetic_energy": "Se 78%"}, {"frequency_cm-1": 108, "symmetry": "Ag", "relative_intensity": null, "raman_active": true, "kinetic_energy": "Se 55%, S 23%, P 19%", "motion": "shifts PSe₂S₂ groups"}, {"frequency_cm-1": 113, "symmetry": "Au", "relative_intensity": 9, "raman_active": false, "kinetic_energy": "S 57%, Se 33%", "motion": "turns PSe₂S₂ groups"}, {"frequency_cm-1": 117, "symmetry": "Ag", "relative_intensity": null, "raman_active": true, "kinetic_energy": "Se 57%, S 21%"}, {"frequency_cm-1": 126, "symmetry": "Au", "relative_intensity": 8, "raman_active": false, "kinetic_energy": "Se 69%, S 20%", "motion": "bends PSe₂S₂ groups"}, {"frequency_cm-1": 136, "symmetry": "Ag", "relative_intensity": null, "raman_active": true, "kinetic_energy": "Se 51%, S 27%", "motion": "bends PSe₂S₂ groups"}, {"frequency_cm-1": 139, "symmetry": "Au", "relative_intensity": 0, "raman_active": false, "kinetic_energy": "Se 92%", "motion": "turns PSe₂S₂ groups"}, {"frequency_cm-1": 143, "symmetry": "Ag", "relative_intensity": null, "raman_active": true, "kinetic_energy": "S 37%, Se 33%, Sc 27%"}, {"frequency_cm-1": 162, "symmetry": "Au", "relative_intensity": 5, "raman_active": false, "kinetic_energy": "S 33%, Sc 32%, Se 26%"}, {"frequency_cm-1": 163, "symmetry": "Ag", "relative_intensity": null, "raman_active": true, "kinetic_energy": "Sc 43%, Se 38%, S 18%"}, {"frequency_cm-1": 173, "symmetry": "Ag", "relative_intensity": null, "raman_active": true, "kinetic_energy": "Sc 43%, Se 38%, S 16%"}, {"frequency_cm-1": 173, "symmetry": "Au", "relative_intensity": 11, "raman_active": false, "kinetic_energy": "Se 38%, Sc 34%, S 20%", "motion": "bends PSe₂S₂ groups"}, {"frequency_cm-1": 217, "symmetry": "Ag", "relative_intensity": null, "raman_active": true, "kinetic_energy": "S 52%, Sc 33%"}, {"frequency_cm-1": 219, "symmetry": "Au", "relative_intensity": 11, "raman_active": false, "kinetic_energy": "S 44%, Sc 25%, P 19%", "motion": "bends PSe₂S₂ groups"}, {"frequency_cm-1": 230, "symmetry": "Au", "relative_intensity": 49, "raman_active": false, "kinetic_energy": "S 56%, Sc 38%", "motion": "stretches Sc–S"}, {"frequency_cm-1": 241, "symmetry": "Ag", "relative_intensity": null, "raman_active": true, "kinetic_energy": "S 46%, Sc 38%", "motion": "stretches Sc–Se and Sc–S"}, {"frequency_cm-1": 252, "symmetry": "Ag", "relative_intensity": null, "raman_active": true, "kinetic_energy": "S 54%, Sc 20%, Se 16%", "motion": "bends PSe₂S₂ groups"}, {"frequency_cm-1": 264, "symmetry": "Au", "relative_intensity": 44, "raman_active": false, "kinetic_energy": "Sc 45%, S 34%, Se 19%", "motion": "stretches Sc–Se"}, {"frequency_cm-1": 270, "symmetry": "Ag", "relative_intensity": null, "raman_active": true, "kinetic_energy": "S 75%, Sc 18%", "motion": "bends PSe₂S₂ groups"}, {"frequency_cm-1": 277, "symmetry": "Au", "relative_intensity": 5, "raman_active": false, "kinetic_energy": "S 67%", "motion": "bends PSe₂S₂ groups"}, {"frequency_cm-1": 280, "symmetry": "Au", "relative_intensity": 81, "raman_active": false, "kinetic_energy": "S 57%, Sc 37%", "motion": "stretches Sc–S"}, {"frequency_cm-1": 281, "symmetry": "Ag", "relative_intensity": null, "raman_active": true, "kinetic_energy": "S 67%, Sc 24%", "motion": "stretches Sc–S"}, {"frequency_cm-1": 320, "symmetry": "Ag", "relative_intensity": null, "raman_active": true, "kinetic_energy": "S 47%, Se 31%, P 21%", "motion": "stretches P–Se symmetrically"}, {"frequency_cm-1": 324, "symmetry": "Au", "relative_intensity": 2, "raman_active": false, "kinetic_energy": "S 52%, Se 29%, P 16%", "motion": "stretches P–Se symmetrically"}, {"frequency_cm-1": 447, "symmetry": "Au", "relative_intensity": 62, "raman_active": false, "kinetic_energy": "P 76%", "motion": "stretches P–Se antisymmetrically"}, {"frequency_cm-1": 461, "symmetry": "Ag", "relative_intensity": null, "raman_active": true, "kinetic_energy": "P 71%", "motion": "stretches P–Se antisymmetrically"}, {"frequency_cm-1": 507, "symmetry": "Au", "relative_intensity": 100, "raman_active": false, "kinetic_energy": "P 64%, S 31%", "motion": "stretches P–S"}, {"frequency_cm-1": 507, "symmetry": "Ag", "relative_intensity": null, "raman_active": true, "kinetic_energy": "P 62%, S 33%", "motion": "stretches P–S symmetrically"}, {"frequency_cm-1": 536, "symmetry": "Au", "relative_intensity": 54, "raman_active": false, "kinetic_energy": "P 59%, S 39%", "motion": "stretches P–S antisymmetrically"}, {"frequency_cm-1": 547, "symmetry": "Ag", "relative_intensity": null, "raman_active": true, "kinetic_energy": "P 61%, S 37%", "motion": "stretches P–S antisymmetrically"}]}, "ground_state": {"method": "r²SCAN+rVV10", "program": "dft", "energy_above_hull_meV_per_atom": 5, "magnetic_order": "none"}, "notes_on_the_results": {"notes": ["The second strongest line, at 280 cm⁻¹, is 81% as strong as the strongest, so a small error could make them change places.", "The Born charges, as means over directions and each element's atoms, are 3.10 for Sc, 2.45 for P, −1.28 for Se and −1.50 for S. A line's dipole needn't follow from the mean Born charges, since their principal values run from 1.83 to 4.24 for Sc, from 1.20 to 3.91 for P, from −2.22 to −0.33 for Se and from −2.72 to −0.47 for S."]}, "run_times": {"this_property": ["r²SCAN+rVV10 finite-difference Γ-point phonons with their ground state (12 atoms, 60 k-points): 3.4 min on 16 vCPUs (Intel Xeon).", "r²SCAN DFPT permittivity and Born charges with their ground state (12 atoms, 60 k-points, further k-points of its own for the field's response): 34 s on 16 vCPUs (Intel Xeon).", "Together these used 63 vCPU-minutes."]}}